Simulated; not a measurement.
{"formula": "Ti2Pt9Sb", "space_group": "P4/mmm", "property": "relaxed structure and formation energy", "method": {"name": "r²SCAN", "program": "our DFT code", "known_error": "On alloys and other crystals with few anions or none in our tests, it missed measured formation enthalpies by 0.05 eV per atom and volumes by 1.5% on average. Its competing phases and elements may have used any of our builds. Put on one zero, their energies agreed within 0.13 meV per atom in nine of ten, but about one magnetic run in fifty ended in another state."}, "notes": ["A learned potential took the relaxation's first steps, and DFT finished it. No distortion of lower symmetry was looked for, except any that an order of spins or orbitals brings, so the crystal may be unstable against one.", "The values with spin–orbit coupling rest on a further run, with no atom moved. All the others leave it out. In our tests on six compounds, our DFT code and VASP differed by 0.01 eV per atom on average in the coupling's effect on the formation energy.", "The hull is built from a list of measured and predicted phases of these elements, in the same method. Most of those were relaxed by a learned potential and then loosely by DFT, which in a few left the potential's cell as it was.", "In our tests the cohesive energies of 22 transition metals missed by 0.4 eV per atom on average, and a compound carries its elements' errors in proportion.", "The states at the Fermi level are averaged over about 0.1 eV.", "A label such as Pt1 counts that element's sites, in the structure's order.", "The formation energy is relative to ω-Ti (lower in r²SCAN than its usual form), fcc Pt and rhombohedral Sb.", "Our list of phases has no other structure of this formula, so none was compared."], "structure": {"cell": {"a": 3.953, "c": 12}, "sites": [["Ti", "2g", 0, 0, 0.337], ["Pt", "1c", 0.5, 0.5, 0], ["Pt", "2e", 0, 0.5, 0.5], ["Pt", "2h", 0.5, 0.5, 0.3386], ["Pt", "4i", 0, 0.5, 0.18], ["Sb", "1a", 0, 0, 0]], "relaxed_in": "r²SCAN", "before_relaxation": {"source": "a calculated one from the Alexandria database", "space_group": "P4/mmm", "cell": {"a": 3.983, "c": 12.095}, "sites": [["Ti", "2g", 0, 0, 0.337], ["Pt", "1c", 0.5, 0.5, 0], ["Pt", "2e", 0, 0.5, 0.5], ["Pt", "2h", 0.5, 0.5, 0.3387], ["Pt", "4i", 0, 0.5, 0.1803], ["Sb", "1a", 0, 0, 0]]}}, "values": {"formation_energy_eV_per_atom": -0.66, "energy_above_hull_meV_per_atom": 52, "cohesive_energy_eV_per_atom": 5.91, "band_gap_eV": 0.0, "states_at_fermi_level_per_eV_per_atom": 0.59, "unenhanced_sommerfeld_coefficient_mJ_per_K2_per_mol_of_atoms": 1.4, "density_g_per_cm3": 17.48, "volume_Å3_per_atom": 15.63, "magnetic_order": "none", "formation_energy_with_spin_orbit_eV_per_atom": -0.632, "band_gap_with_spin_orbit_eV": 0.0, "states_at_fermi_level_with_spin_orbit_per_eV_per_atom": 0.6, "dimensions_of_bonding": 3, "is_polar": false, "nearest_neighbours_Å": {"Ti–Pt": 2.73, "Pt–Pt": 2.74, "Pt–Sb": 2.8}, "neighbours": {"Ti": "12 Pt (4 at 2.73, 4 at 2.78 and 4 at 2.80 Å) [cuboctahedron]", "Pt1": "4 Sb at 2.80 Å and 8 Pt at 2.93 Å [cuboctahedron]", "Pt2": "8 Pt (4 at 2.77 and 4 at 2.80 Å) and 4 Ti at 2.78 Å [cuboctahedron]", "Pt3": "8 Pt (4 at 2.74 and 4 at 2.77 Å) and 4 Ti at 2.80 Å [cuboctahedron]", "Pt4": "2 Ti at 2.73 Å, 8 Pt (2 at 2.74, 4 at 2.80 and 2 at 2.93 Å) and 2 Sb at 2.93 Å [cuboctahedron]", "Sb": "12 Pt (4 at 2.80 and 8 at 2.93 Å) [cuboctahedron]"}, "shortest_distances_of_other_pairs_Å": {"Ti–Ti": 3.91, "Sb–Sb": 3.95}, "lowest_mixture_of_other_formulas": [{"formula": "TiPt3", "space_group": "P6_3/mmc", "share_of_atoms": 0.417, "formation_energy_eV_per_atom": -0.919, "structure_is_from": "the Materials Project"}, {"formula": "TiPt5", "space_group": "Cmmm", "share_of_atoms": 0.375, "formation_energy_eV_per_atom": -0.663, "structure_is_from": "Alexandria"}, {"formula": "Pt3Sb2", "space_group": "R32", "share_of_atoms": 0.208, "formation_energy_eV_per_atom": -0.387, "structure_is_from": "our own calculations"}], "energy_above_that_mixture_meV_per_atom": 52}, "notes_on_the_results": {"notes": ["No lower state came from starting with parallel spins."]}, "run_times": {"relaxation_and_ground_state": ["The learned potential PET-MAD, first guess at the structure, which DFT may not use (12 atoms): 10 s on 4 vCPUs (AMD EPYC).", "Our DFT code, r²SCAN single point, 5 runs (12 atoms): from 22 s (50 k-points, spin-polarised) to 52 s (243 k-points, spin-polarised, light settings) on 4 vCPUs (Intel Xeon), summing to 3.0 min.", "Our DFT code, r²SCAN relaxation (12 atoms, 196 k-points, 5 steps): 13 s on 16 vCPUs (Intel Xeon).", "Our DFT code, r²SCAN single point with band energies (12 atoms, 256 k-points, bands at 126 k-points): 17 s on 16 vCPUs (Intel Xeon).", "Our DFT code, r²SCAN single point with density of states (12 atoms, 128 k-points, 1,024-point k-mesh for the density of states): 15 s on 16 vCPUs (Intel Xeon).", "Our DFT code, r²SCAN+SOC single point with density of states (12 atoms, 128 k-points, 1,024-point k-mesh for the density of states): 51 s on 16 vCPUs (Intel Xeon).", "Together these used 38 vCPU-minutes."]}}